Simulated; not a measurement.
{"formula": "Rb2CuCl4", "space_group": "Cmce", "property": "the elastic constants, and the bulk, shear and Young's moduli", "method": {"name": "small strains, starting from the crystal as relaxed in r²SCAN+D4", "program": "our DFT code", "run_in": "r²SCAN+D4", "as_run": ["Our DFT code strained the relaxed crystal, in r²SCAN+D4."], "in_general": "The cell is strained slightly along each independent direction, its atoms are relaxed, and the elastic constants are read from the stresses, in the ground state's own method and magnetic order. The moduli are Hill's means for a dense polycrystal at 0 K. They say how a perfect crystal gives at first, and nothing of when it yields or breaks. Our DFT code, VASP or ABINIT gives the forces and stresses, and our own scripts fit the constants to them. Outside our DFT code they also relax the atoms, and they correct VASP's stress for its cutoff."}, "notes": ["Our DFT code strained the relaxed crystal, in r²SCAN+D4."], "structure": {"cell": {"a": 15.625, "b": 7.093, "c": 7.093}, "sites": [["Rb", "8d", 0.3606, 0, 0], ["Cu", "4a", 0, 0, 0], ["Cl", "8d", 0.1512, 0, 0], ["Cl", "8f", 0, 0.2266, 0.2266]], "relaxed_in": "r²SCAN+D4", "starting_structure": "a measured one from the Crystallography Open Database"}, "values": {"bulk_modulus_in_GPa": 19, "shear_modulus_in_GPa": 9, "Young's_modulus_in_GPa": 23}, "notes_on_the_results": {"notes": ["Elastic constants in GPa (atoms relaxed under strains of about 1%, x along a and y in the plane of a and b): C₁₁ = 46.5, C₁₂ = 12.5, C₁₃ = 12.5, C₂₂ = 31.6, C₂₃ = 9.3, C₃₃ = 31.6, C₄₄ = 14.5, C₅₅ = 4.9, C₆₆ = 5.0.", "A polycrystal, by Hill's mean: bulk modulus 19.3 GPa, shear modulus 8.9 GPa, Young's modulus 23.1 GPa, Poisson's ratio 0.30.", "A scan of these strained cells with the program dftd4 found no sharp step in D4."]}, "run_times": {"this_calculation": ["Our DFT code, r²SCAN+D4 relaxation in a fixed cell for the elastic constants, 7 runs (14 atoms, 144 k-points, spin-polarised): from 14 s (1 step) to 52 s (4 steps) on 16 vCPUs, summing to 4.3 min.", "Our DFT code, r²SCAN+D4 single point for the elastic constants (14 atoms, 144 k-points, spin-polarised): 10 s on 16 vCPUs (AMD EPYC).", "dftd4, D4 dispersion coefficients under strain (14 atoms): 2 s on 4 vCPUs (AMD EPYC).", "Together these used 72 vCPU-minutes."]}}